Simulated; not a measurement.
{"formula": "Nd(NH2SO3)3·2H2O", "space_group": "P-1", "property": "surface energy and band edges", "of": {"face": "(1 0 -1)", "termination": "H (out of HO), with O at 0.24 Å, H at 0.60 Å, N at 0.83 Å, H (out of NH2) at 0.99 Å, half a plane of H4S2O2 at 1.29 Å, NH (out of NH2) at 1.59 Å, O at 1.94 Å, H at 2.27 Å, O at 2.53 Å, O (out of HO) at 2.64 Å and O at 2.94 Å beneath it as cut"}, "method": {"name": "r²SCAN+rVV10 on a slab", "program": "our DFT code"}, "notes": ["The cut isn't flat, but goes round some atoms.", "The slab is bare and stoichiometric. A learned potential (PET-OMat) chose its cut and starting positions, from which r²SCAN+rVV10 relaxed it.", "The remaining notes are on the crystal's structure and ground state.", "Nd is calculated as trivalent, with its 4f electrons held in the core, so their moment and levels are left out. Its PAW file is pslibrary's, regenerated with an added f projector that was set by agreement with VASP.", "The gap in r²SCAN+rVV10 is usually too narrow, but the 4f levels that are left out, above all Pr's and Tb's, can really lie inside a wide gap, and make the real one narrower still."], "caution": "Some of these results are doubtful; see the notes after them.", "structure": {"cell": {"a": 7.772, "b": 8.958, "c": 9.172, "alpha": 118, "beta": 94.42, "gamma": 92.16}, "sites": [["Nd", "2i", 0.2227, 0.3763, 0.2147], ["N", "2i", 0.2183, 0.9113, 0.2529], ["N", "2i", 0.2344, 0.3275, 0.6945], ["N", "2i", 0.3211, 0.8669, 0.736], ["H", "2i", 0.1232, 0.9742, 0.3239], ["H", "2i", 0.1341, 0.2396, 0.6236], ["H", "2i", 0.193, 0.4462, 0.7517], ["H", "2i", 0.2823, 0.019, 0.1362], ["H", "2i", 0.3054, 0.0197, 0.964], ["H", "2i", 0.3185, 0.8987, 0.3245], ["H", "2i", 0.3309, 0.3226, 0.8777], ["H", "2i", 0.3871, 0.7847, 0.7624], ["H", "2i", 0.3946, 0.9032, 0.6686], ["H", "2i", 0.5098, 0.3454, 0.9878], ["S", "2i", 0.1364, 0.768, 0.6215], ["S", "2i", 0.1379, 0.7236, 0.1049], ["S", "2i", 0.3944, 0.3223, 0.5847], ["O", "2i", 0.0299, 0.2431, 0.9519], ["O", "2i", 0.0356, 0.7433, 0.738], ["O", "2i", 0.0665, 0.8824, 0.5654], ["O", "2i", 0.1177, 0.6075, 0.1757], ["O", "2i", 0.1709, 0.6039, 0.4859], ["O", "2i", 0.2608, 0.6694, 0.9817], ["O", "2i", 0.3119, 0.0906, 0.0849], ["O", "2i", 0.3226, 0.2866, 0.4183], ["O", "2i", 0.3842, 0.3407, 0.9864], ["O", "2i", 0.4975, 0.1881, 0.5778], ["O", "2i", 0.4833, 0.4931, 0.6796]], "relaxed_in": "r²SCAN+rVV10", "starting_structure": "a calculated one from the Materials Project", "slab": {"atoms": 112, "thickness_A": 11.8, "surface_cell": {"a": 8.96, "b": 11.56, "gamma": 113.5}}}, "values": {"surface_energy_J_per_m2": null, "ionisation_energy_eV": null, "electron_affinity_eV": null}, "ground_state": {"method": "r²SCAN+rVV10", "program": "our DFT code", "energy_above_hull_meV_per_atom": 87, "magnetic_order_without_4f_moments": "none"}, "notes_on_the_results": {"notes": ["More than 3.5 Å below the face, neighbouring atoms move 0.6 Å against each other as the slab relaxes, so it may no longer be a piece of this crystal. So its figures are unreliable, and none is given as a value.", "The cut breaks 2.1 Nd–O (2.44 Å) bonds per nm², besides 6.3 H···O (1.80 to 2.26 Å) and 2.1 H···N (1.81 Å) hydrogen bonds, for the two new faces together."], "on_the_method": {"known_error": "None applies, since it gives no value."}}, "run_times": {"this_property": ["The learned potential PET-OMat, first guess at the structure, which DFT may not use (56 atoms): 30 s on 4 vCPUs (Intel Xeon).", "The learned potential PET-OMat, screening and relaxations of candidate slabs, 4 runs: from 3.7 min (at most 128 atoms, 1 face) to 21 min (at most 128 atoms, 9 faces) on 16 vCPUs (AMD EPYC), summing to 52 min.", "Our DFT code, r²SCAN+rVV10 relaxation in a fixed cell, 5 runs (cell with vacuum): from 81 s (112 atoms, 4 k-points, 11 steps) to 2.1 min (168 atoms, 6 k-points, 8 steps) on 16 vCPUs (AMD EPYC), summing to 8.2 min.", "Our DFT code, r²SCAN+rVV10 single point, 10 runs: from 10 s (56 atoms, 30 k-points) to 60 s (112 atoms, 9 k-points, cell with vacuum) on 16 vCPUs, summing to 5.0 min.", "Our DFT code, r²SCAN+rVV10 single point with band energies, 4 runs: from 8 s (56 atoms, 12 k-points, bands at 1 k-point) to 98 s (168 atoms, 9 k-points, bands at 17 k-points, cell with vacuum) on 16 vCPUs (AMD EPYC), summing to 3.5 min.", "Our DFT code, HSE06 single point with band energies (56 atoms, 12 k-points, bands at 2 k-points): 5.4 min on 16 vCPUs (AMD EPYC).", "Our DFT code, HSE06 single point, 2 runs (112 atoms, 4 k-points, cell with vacuum): 19 to 27 min each on 32 vCPUs (AMD EPYC).", "Together these used 44 vCPU-hours.", "These runs were for 3 cuts of its faces together."]}}